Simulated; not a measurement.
{"formula": "NaBiCd2Cl8", "space_group": "P2/m", "property": "relaxed structure and formation energy", "method": {"name": "r²SCAN+rVV10", "program": "dft"}, "notes": ["A learned potential took the relaxation's first steps, and DFT finished it. No distortion of lower symmetry was looked for, except any that an order of spins or orbitals brings, so the crystal may be unstable against one.", "The values with spin–orbit coupling rest on a further run, with no atom moved. All the others leave it out. In our tests on four compounds of Pb, formation energies lay 0.12 eV per atom below measured enthalpies on average without the coupling, and 0.03 below with it.", "The hull is built from a list of measured and predicted phases of these elements, in the same method. Most of those were relaxed by a learned potential and then loosely by DFT, which in a few left the potential's cell as it was.", "Without spin–orbit coupling, which lowers free atoms of Tl, Pb, Bi and Po, the cohesive energy is too high.", "A label such as Cl1 counts that element's sites, in the structure's order.", "The formation energy is relative to bcc Na, rhombohedral Bi, hcp Cd and Cl₂ molecules.", "Our list of phases has no other structure of this formula, so none was compared.", "Without spin–orbit coupling, the gap in r²SCAN+rVV10 of a compound of Pb, Bi or Po can be far wider than the real one, as it is in PbTe and Bi₂Te₃.", "With spin–orbit coupling a gap in r²SCAN+rVV10 is usually too narrow, so it needn't be nearer the real one than the gap without."], "structure": {"cell": {"a": 6.056, "b": 7.97, "c": 6.414, "beta": 90.01}, "sites": [["Na", "1a", 0, 0, 0], ["Bi", "1b", 0, 0.5, 0], ["Cd", "2l", 0.5, 0.2374, 0.5], ["Cl", "2m", 0.263, 0, 0.3451], ["Cl", "2n", 0.2647, 0.5, 0.3506], ["Cl", "4o", 0.2512, 0.2534, 0.8366]], "relaxed_in": "r²SCAN+rVV10", "before_relaxation": {"source": "a calculated one from the Alexandria database", "space_group": "P2/m", "cell": {"a": 6.241, "b": 8.153, "c": 6.519, "beta": 90.04}, "sites": [["Na", "1a", 0, 0, 0], ["Bi", "1b", 0, 0.5, 0], ["Cd", "2l", 0.5, 0.2373, 0.5], ["Cl", "2m", 0.2784, 0, 0.3375], ["Cl", "2n", 0.2792, 0.5, 0.3357], ["Cl", "4o", 0.2347, 0.2572, 0.8253]]}}, "values": {"formation_energy_eV_per_atom": -1.461, "energy_above_hull_meV_per_atom": 22, "cohesive_energy_eV_per_atom": 2.86, "band_gap_eV": 3.46, "gap_is_direct": false, "least_direct_gap_eV": 3.62, "density_g_per_cm3": 3.97, "volume_Å3_per_atom": 25.8, "magnetic_order": "none", "formation_energy_with_spin_orbit_eV_per_atom": -1.423, "band_gap_with_spin_orbit_eV": 2.79, "least_direct_gap_with_spin_orbit_eV": 2.92, "dimensions_of_bonding": 3, "is_polar": false, "nearest_neighbours_Å": {"Cd–Cl": 2.57, "Bi–Cl": 2.7, "Na–Cl": 2.73}, "neighbours": {"Na": "6 Cl (2 at 2.73 and 4 at 2.74 Å) [NaCl₆ octahedron, angles 85 to 95°]", "Bi": "6 Cl (4 at 2.70 and 2 at 2.76 Å) [BiCl₆ octahedron, angles 86 to 94°]", "Cd": "6 Cl (2 at 2.57, 2 at 2.64 and 2 at 2.71 Å) [CdCl₆ octahedron, angles 79 to 98°]", "Cl1": "2 Cd at 2.57 Å and 1 Na at 2.73 Å", "Cl2": "2 Cd at 2.71 Å and 1 Bi at 2.76 Å", "Cl3": "1 Cd at 2.64 Å, 1 Bi at 2.70 Å and 1 Na at 2.74 Å"}, "shortest_distances_of_other_pairs_Å": {"Cd–Cd": 3.78, "Na–Bi": 3.98}, "lowest_mixture_of_other_formulas": [{"formula": "CdCl2", "space_group": "R-3m", "share_of_atoms": 0.5, "formation_energy_eV_per_atom": -1.429, "structure_is_from": "the Materials Project"}, {"formula": "NaBiCl4", "space_group": "P-1", "share_of_atoms": 0.5, "formation_energy_eV_per_atom": -1.537, "structure_is_from": "our own calculations"}], "energy_above_that_mixture_meV_per_atom": 22}, "notes_on_the_results": {"notes": ["Through its 6 Cl, Na shares edges with 2 Bi, and corners with 8 Cd. Through its 6 Cl, Bi shares edges with 2 Na, and corners with 8 Cd. Through its 6 Cl, Cd shares edges with 2 Cd, and corners with 4 Na and 4 Bi.", "No moments survive from a start with parallel spins.", "The band gap is indirect, from a point near k = (0.32, 0.5, 0.25) to the zone-boundary point k = (0.5, 0, 0). The least direct gap lies at a point near k = (0.4, 0.02, 0.11). Here k is in the reciprocal axes of the conventional cell."], "on_the_method": {"known_error": "On compounds with a large volume per atom in our tests, it missed measured formation enthalpies by 0.06 eV per atom and volumes by 1.7% on average. Its competing phases and elements may have used any of our builds. Put on one zero, their energies agreed within 0.13 meV per atom in nine of ten, but about one magnetic run in fifty ended in another state."}}, "run_times": {"relaxation_and_ground_state": ["The learned potential PET-MAD, first guess at the structure, which DFT may not use (12 atoms): 19 s on 4 vCPUs (Intel Xeon).", "r²SCAN+rVV10 single point, 2 runs (12 atoms): 6 s (24 k-points) and 9 s (36 k-points, spin-polarised) on 4 vCPUs.", "r²SCAN+rVV10 single point (12 atoms, 120 k-points): 6 s on 16 vCPUs (Intel Xeon).", "r²SCAN+rVV10 relaxation (12 atoms, 36 k-points, 5 steps): 8 s on 16 vCPUs (Intel Xeon).", "r²SCAN+rVV10 single point with band energies, 2 runs (12 atoms, 36 k-points): 7 s (bands at 75 k-points) and 9 s (bands at 45 k-points) on 16 vCPUs (Intel Xeon).", "r²SCAN+rVV10 single point with band energies (12 atoms, 36 k-points, bands at 25 k-points): 7 s on 4 vCPUs (AMD EPYC).", "r²SCAN+rVV10+SOC single point with band energies, 2 runs (12 atoms, 24 k-points): 8 s (bands at 13 k-points) and 17 s (with a search for the band edges over many further k-points) on 16 vCPUs (Intel Xeon).", "Together these used 17 vCPU-minutes."]}}